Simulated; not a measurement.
{"formula": "Zr3C2N", "space_group": "C2/c", "property": "optical response and colour of a metal", "method": {"name": "r²SCAN", "program": "dft", "known_error": "In our tests on 21 metals, its reflectance near 633 nm missed the measured one by 4 percentage points in the median, but by 19 to 28 in copper, TiN and AuAl₂, and in an earlier test by 38 in VN."}, "notes": ["The spectrum is that of independent particles, without local fields or spin–orbit coupling. The free electrons' damping isn't calculated, but taken as 0.1 eV. The transitions between bands are smeared by 0.1 eV, and their lifetimes, which would smooth peaks and dips, are left out.", "A reflectance is a flat surface's at normal incidence, and the colour is that of its mirror reflection in daylight. They and ε are means over polarisations. The film is free-standing and has that mean ε, and the sunlight is AM1.5G. The sphere is far smaller than the wavelength, and a value for a range is a mean over photon energy. The dip is the lowest clear local minimum from 390 to 750 nm, and its place is only rough.", "The lowest plasmon is taken as the first energy at which ε₁ rises through zero with an ε₂ under 2, or under 5 if that zero is sharp. The strongest peak of energy loss can lie far higher. Over 8 eV ε₁ often grazes zero, so the plasmon can be many eV wide, and another zero could have counted. Its energy hasn't been tested against measurement."], "structure": {"cell": {"a": 5.722, "b": 9.904, "c": 5.723, "beta": 109.52}, "sites": [["Zr", "4c", 0.25, 0.25, 0], ["Zr", "8f", 0.249, 0.0837, 0.5009], ["C", "4e", 0, 0.2498, 0.25], ["C", "4e", 0, 0.9164, 0.25], ["N", "4e", 0, 0.5843, 0.25]], "relaxed_in": "r²SCAN", "starting_structure": "a calculated one from the Alexandria database"}, "values": {"unscreened_plasma_energy_of_free_electrons_eV": 5.3, "polarisation_of_plasmon_and_onset": "none, as they are those of the mean ε", "lowest_plasmon_eV": 16.02, "interband_onset_eV": null, "reflectance_percent": {"450 nm": 34, "550 nm": 28, "633 nm": 24, "650 nm": 24}, "permittivity_at_633_nm": {"ε1": 3.8, "ε2": 5.0}, "dip_in_reflectance": {"wavelength_nm": 630, "reflectance_percent": 24}, "interband_ε2": {"0.5 eV": 20, "0.75 eV": 6.4, "1 eV": 3.6, "1.25 eV": 6.0, "1.5 eV": 5.3, "2 eV": 4.7, "3 eV": 8.7, "5 eV": 11}, "colour_CIELAB": {"L*": 60, "a*": -3, "b*": -8, "C*": 9}, "sunlight_absorbed_by_an_opaque_piece_percent": 53, "daylight_through_a_10_nm_film_percent": 54, "width_of_hyperbolic_range_eV": 0.0, "absorption_of_a_small_sphere_in_water_um2_per_um3": {"400 to 700 nm": 13, "700 to 1350 nm": 16}, "mean_interband_ε2_from_800_to_2500_nm": 6.9}, "ground_state": {"method": "r²SCAN", "program": "dft", "energy_above_hull_meV_per_atom": 0, "magnetic_order": "none"}, "notes_on_the_results": {"notes": ["The mean ε₁ first rises through zero at 1.65 eV, but with an ε₂ of 5.6 that is too damped to count as a plasmon. The lowest zero that is sharp, or has little loss, is the plasmon at 16.02 eV.", "Up to 8 eV, the mean ε₂ of the transitions between bands has local peaks of 5.9 at 1.3 eV and 12 at 5.2 eV. It is already over 1 at 0.3 eV, the lowest energy that is looked at, so no onset is given. A clear window, in which it stays under 1 just above the plasmon, is looked for only where the plasmon lies under 5 eV.", "Between 0.5 and 5 eV, a small sphere of it in water absorbs with its most prominent peak at 1.51 eV, where its cross-section for each volume is 25 μm² per μm³ and ε is −2.5 + 6.0i for the polarisation that absorbs most. By 5 eV that cross-section has risen further, to 31. The sphere's plasmon needs ε₁ near −3.5 and a small ε₂.", "From 7.32 eV to 7.59 eV, ε₁ is negative for one polarisation and positive for another, and that is the widest of several such stretches. But to count as hyperbolic it has to be larger in size than ε₂ in both, and no such range is 0.05 eV wide. Within that stretch it comes nearest at 7.46 eV, where ε is −0.23 + 7.4i nearly perpendicular to the bc plane and 0.24 + 7.6i at 4° from c."]}, "run_times": {"this_property": ["r²SCAN single point with independent-particle optics (12 atoms, 448 k-points, 130 bands, k·p interpolation between the k-points): 54 s on 16 vCPUs (AMD EPYC)."]}}